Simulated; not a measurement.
{"material": "amorphous SiO₂/largely crystalline HfO₂ with an oxide layer of 75% Dy and 25% Sr", "family": "dipole layers between amorphous silica and largely crystalline hafnia", "design": {"dopant": "Dy", "codopant": "Sr", "share": 25}, "added_cations_1e14_per_cm2": {"Dy": 5.44, "Sr": 1.81}, "method": "Learned potentials made this structure. NEP89 quenched the two films, and PET-MAD relaxed them, and then, with every mass set to 25 u, melted the middle of the stack at 5000 K, held it at 3200 K for 4.5 ps, cooled it to 1400 K in 9 ps and then to 100 K, and relaxed it. r²SCAN in our DFT code at 500 eV (PAW, Γ point, dipole correction) then relaxed it for up to 12 steps, towards 0.12 eV/Å. Atoms tagged 0 stayed where the potentials put them, and those tagged 2 moved as one body. The undoped stacks' and crystalline oxides' values were calculated beforehand in our DFT code, with the same PAW files. A threshold shift is the vacuum step of a blank, which is the same stack with a layer of HfO₂, less this stack's. The learned potential is poor for open 4f shells, so it melted Y in place of Dy, and only the DFT relaxation tells the two apart. There Dy is trivalent, with its 4f electrons held in the core, so their levels are left out of the gap.", "check_against_measurements": "This method missed its check: for six elements, differences between mean shifts were 0.32 V off, where 0.25 was allowed and predicting no change gives 0.44. That supports a large change's direction, and not its size. The other quantities are unchecked. Measured with Dy alone, in other stacks: about −0.25 V from a 1 nm cap, of which an unknown share reached the interface (Van Elshocht et al., Journal of Vacuum Science and Technology B 27, 209, 2009). Measured with Sr alone, in other stacks: the most negative of five caps of unknown dose (Kirsch et al., Applied Physics Letters, 2008), whose shifts were 0.25 to 0.6 V in size (Sivasubramani et al., VLSI Symposium 2007).", "limits": "There is no silicon channel, gate metal or fixed charge, and the layer was put at the interface by hand. The potentials have no explicit long-range electrostatics. PET-MAD's energies favour large dipoles more than r²SCAN's do, so it probably exaggerates differences between layers. The slab's free faces can set its gap. The melt's height is fixed by an assumed volume for each oxide, which the added thickness mostly repeats.", "note": "This is one small glass. Its step scatters from glass to glass by 0.6 to 1.2 V, depending on the layer, so only the mean of many is a prediction. A state's shares are as our DFT code divides it among the atoms, and another division would give other shares.", "caution": "Some of these results are doubtful; see the notes after them.", "zero_of_the_shifts": "The blank only adds HfO₂ to HfO₂, which should shift nothing, yet its vacuum step lies 0.26 ± 0.05 V from that of the stack with no layer, for an unknown cause. So the zero of these shifts is unsure by about that much, and those from the blank were mostly more negative than the measured ones.", "threshold_shift_of_all_cells_V": {"mean": -0.654, "standard_error": 0.077, "cells": 128, "mean_from_the_stack_with_no_layer": -0.39}, "r2SCAN": {"vacuum_step_hafnia_less_silica_eV": -0.71, "slab_gap_eV": 4.249, "highest_filled_state_shares": {"O": 0.95, "Si": 0.0, "Hf": 0.02, "Dy": 0.02, "Sr": 0.01}, "lowest_empty_state_shares": {"O": 0.53, "Si": 0.07, "Hf": 0.01, "Dy": 0.39, "Sr": 0.01}, "threshold_shift_V": -0.678, "largest_force_left_eV_per_angstrom": 0.501, "dopants": {"Dy": {"effective_coordination_number": 5.13, "oxygen_bond_angstrom": 2.242, "share_of_its_oxygens_on_Si": 0.68, "share_of_its_oxygens_on_Hf": 0.36}, "Sr": {"effective_coordination_number": 5.66, "oxygen_bond_angstrom": 2.554, "share_of_its_oxygens_on_Si": 0.23, "share_of_its_oxygens_on_Hf": 0.77}}, "Si_O_Si_bridges": 43, "oxygens_on_one_Si": 12, "O_O_bonds": 0}, "structure_from_the_learned_potentials": {"cell_angstrom": [10.5, 10.5, 29.0], "elements": "O O O Si O O Si Si O O O O O O Si O O Si Si O O O Si O O Si Si Si Si O O O Si Si O O O O O O O O O Si O Si O O O O O O Si Si Si O Si O Si O Si O O Si O Si Si O O O O O O O Hf O O O Hf O O O Hf O O O O Hf Hf Hf O Hf Hf Hf O Hf Hf O Hf O Hf Hf O O O Hf Hf O O O O O Hf O O O Hf O O O Hf Hf O Hf O Hf Hf O O O O O O O O O Hf O O O O O O O O O Dy Sr O O O O Dy O Dy Dy Dy O O O O Sr Dy", "tags": "0010101110110011100001100000111101010111100011001100110001111111000011002121222112111212221121211121112122122111121222122221211111122211222212121111111111111111111", "positions_angstrom": [[1.993, 1.491, 8.752], [4.124, 2.274, 7.356], [2.449, 9.248, 12.167], [9.264, 4.665, 5.831], [6.912, 7.571, 8.682], [5.684, 2.677, 5.324], [4.665, 9.62, 9.388], [3.715, 4.02, 11.113], [8.743, 9.023, 9.99], [8.797, 4.752, 7.386], [1.038, 2.988, 13.858], [0.789, 5.786, 9.735], [2.145, 7.383, 7.816], [10.11, 0.345, 8.508], [8.866, 2.508, 10.802], [0.364, 10.236, 11.142], [3.63, 3.496, 9.576], [0.971, 0.713, 7.745], [4.201, 2.12, 5.75], [4.209, 0.537, 5.388], [8.827, 8.846, 5.841], [4.444, 3.15, 12.253], [7.426, 9.012, 9.03], [0.707, 1.694, 6.462], [6.186, 9.282, 5.82], [2.077, 8.446, 6.583], [9.853, 7.606, 6.151], [4.667, 9.713, 6.208], [4.409, 1.968, 13.93], [5.116, 9.794, 12.556], [6.196, 1.966, 13.636], [6.657, 4.618, 9.013], [0.854, 7.152, 8.78], [10.267, 3.496, 13.051], [7.365, 2.613, 7.455], [4.529, 5.434, 11.203], [4.688, 10.034, 7.797], [4.249, 8.117, 9.611], [10.363, 8.485, 12.816], [0.895, 8.291, 9.936], [3.342, 1.044, 13.016], [10.065, 7.369, 7.777], [2.804, 2.816, 5.177], [7.881, 3.848, 8.373], [3.915, 0.164, 10.425], [7.275, 3.215, 13.286], [1.689, 9.894, 7.188], [1.978, 3.761, 7.454], [10.409, 5.06, 12.466], [7.492, 2.76, 11.681], [3.549, 8.567, 5.908], [7.71, 10.076, 7.844], [3.643, 10.295, 12.01], [1.08, 5.578, 11.355], [2.926, 2.761, 8.323], [8.186, 3.61, 5.158], [1.425, 3.113, 6.068], [6.264, 9.83, 9.928], [9.762, 10.293, 10.002], [8.834, 3.188, 13.808], [9.438, 9.211, 14.018], [10.191, 2.653, 11.662], [4.57, 0.88, 15.214], [1.017, 8.676, 11.584], [9.304, 6.249, 5.414], [7.235, 2.443, 5.833], [7.643, 9.903, 6.234], [7.726, 0.898, 5.542], [8.958, 3.34, 9.474], [2.177, 4.399, 11.536], [0.268, 4.088, 5.498], [0.856, 7.983, 5.599], [8.298, 4.897, 23.789], [9.511, 8.401, 20.192], [1.754, 3.144, 23.413], [9.448, 2.868, 18.014], [8.295, 1.398, 23.785], [0.282, 10.146, 22.028], [9.668, 8.395, 22.315], [4.071, 1.397, 20.148], [4.319, 9.968, 18.226], [0.28, 3.147, 22.026], [5.387, 8.265, 18.612], [7.138, 1.206, 19.273], [8.969, 4.922, 20.114], [3.005, 10.152, 21.83], [4.075, 8.368, 20.228], [1.754, 10.146, 23.416], [1.754, 6.644, 23.409], [7.005, 6.645, 23.417], [2.743, 5.748, 14.923], [2.821, 3.218, 19.743], [4.42, 8.397, 22.312], [2.916, 10.236, 19.593], [3.048, 8.397, 23.782], [8.332, 10.232, 19.742], [8.302, 6.779, 19.637], [7.021, 8.712, 19.597], [7.001, 3.145, 23.414], [6.67, 3.655, 18.414], [5.179, 4.902, 18.221], [3.902, 7.044, 15.964], [0.605, 1.396, 23.842], [5.795, 8.229, 16.648], [3.048, 4.895, 23.78], [9.668, 1.396, 22.314], [0.24, 1.401, 18.152], [5.857, 8.399, 23.842], [5.53, 3.144, 22.024], [3.457, 8.862, 15.224], [9.553, 1.396, 20.197], [6.706, 4.609, 13.747], [8.241, 3.031, 19.529], [3.007, 6.647, 21.826], [3.84, 6.758, 18.093], [5.533, 6.647, 22.027], [4.416, 1.395, 22.314], [0.607, 4.898, 23.839], [9.537, 10.182, 18.069], [8.256, 10.146, 21.831], [7.003, 10.146, 23.414], [9.666, 4.896, 22.314], [8.298, 8.396, 23.787], [1.781, 3.753, 15.488], [0.607, 8.393, 23.84], [2.679, 6.543, 19.803], [0.226, 8.449, 17.988], [3.76, 3.416, 17.998], [1.637, 1.59, 19.559], [1.604, 10.204, 17.85], [6.503, 6.402, 18.752], [8.255, 6.646, 21.831], [0.283, 6.645, 22.02], [5.856, 4.895, 23.839], [9.244, 7.06, 17.906], [1.372, 2.076, 16.559], [4.419, 4.895, 22.31], [5.854, 1.395, 23.84], [3.001, 3.141, 21.827], [3.047, 1.397, 23.79], [4.237, 4.939, 20.167], [8.252, 3.149, 21.83], [1.671, 4.874, 19.582], [5.534, 10.147, 22.021], [1.513, 6.983, 12.019], [10.487, 10.165, 14.8], [1.975, 10.361, 15.647], [7.549, 6.307, 15.939], [8.636, 0.925, 10.512], [8.02, 9.886, 13.479], [3.756, 3.273, 14.671], [5.195, 7.137, 14.341], [4.632, 5.176, 13.598], [5.203, 5.382, 16.299], [6.91, 0.35, 11.924], [5.342, 6.268, 9.318], [0.64, 6.816, 14.533], [1.592, 8.164, 19.43], [0.267, 4.978, 15.517], [1.235, 7.931, 16.358], [9.087, 7.859, 14.875], [5.358, 1.575, 17.695], [5.507, 9.328, 14.718]]}, "structure_after_r2SCAN": {"cell_angstrom": [10.5, 10.5, 29.0], "elements": "O O O Si O O Si Si O O O O O O Si O O Si Si O O O Si O O Si Si Si Si O O O Si Si O O O O O O O O O Si O Si O O O O O O Si Si Si O Si O Si O Si O O Si O Si Si O O O O O O O Hf O O O Hf O O O Hf O O O O Hf Hf Hf O Hf Hf Hf O Hf Hf O Hf O Hf Hf O O O Hf Hf O O O O O Hf O O O Hf O O O Hf Hf O Hf O Hf Hf O O O O O O O O O Hf O O O O O O O O O Dy Sr O O O O Dy O Dy Dy Dy O O O O Sr Dy", "tags": "0010101110110011100001100000111101010111100011001100110001111111000011002121222112111212221121211121112122122111121222122221211111122211222212121111111111111111111", "positions_angstrom": [[1.993, 1.491, 8.752], [4.124, 2.274, 7.356], [2.389, 9.308, 12.108], [9.264, 4.665, 5.831], [6.899, 7.599, 8.732], [5.684, 2.677, 5.324], [4.621, 9.634, 9.382], [3.762, 4.053, 11.076], [8.693, 9.09, 10.024], [8.797, 4.752, 7.386], [1.141, 3.044, 13.83], [0.819, 5.784, 9.711], [2.145, 7.383, 7.816], [10.11, 0.345, 8.508], [8.924, 2.591, 10.791], [0.347, 10.3, 11.1], [3.635, 3.532, 9.546], [0.971, 0.713, 7.745], [4.201, 2.12, 5.75], [4.209, 0.537, 5.388], [8.827, 8.846, 5.841], [4.488, 3.073, 12.137], [7.386, 9.056, 9.059], [0.707, 1.694, 6.462], [6.186, 9.282, 5.82], [2.077, 8.446, 6.583], [9.853, 7.606, 6.151], [4.667, 9.713, 6.208], [4.33, 2.19, 13.656], [5.019, 10.073, 12.41], [6.254, 2.114, 13.562], [6.661, 4.608, 9.024], [0.854, 7.152, 8.78], [10.345, 3.501, 13.059], [7.365, 2.613, 7.455], [4.618, 5.428, 11.164], [4.688, 10.034, 7.797], [4.232, 8.123, 9.602], [10.248, 8.542, 12.692], [0.85, 8.325, 9.892], [3.127, 1.189, 12.886], [10.065, 7.369, 7.777], [2.804, 2.816, 5.177], [7.881, 3.848, 8.373], [3.778, 0.202, 10.299], [7.333, 3.355, 13.257], [1.689, 9.894, 7.188], [1.978, 3.761, 7.454], [10.445, 5.068, 12.418], [7.561, 2.93, 11.638], [3.549, 8.567, 5.908], [7.71, 10.076, 7.844], [3.506, 10.433, 11.903], [1.11, 5.607, 11.327], [2.926, 2.761, 8.323], [8.186, 3.61, 5.158], [1.425, 3.113, 6.068], [6.212, 9.891, 9.917], [9.714, 10.352, 9.998], [8.886, 3.251, 13.783], [9.35, 9.326, 13.875], [10.254, 2.669, 11.652], [4.454, 1.119, 14.954], [0.964, 8.732, 11.521], [9.304, 6.249, 5.414], [7.235, 2.443, 5.833], [7.643, 9.903, 6.234], [7.726, 0.898, 5.542], [9.015, 3.377, 9.435], [2.26, 4.488, 11.533], [0.268, 4.088, 5.498], [0.856, 7.983, 5.599], [7.86, 5.229, 23.33], [9.09, 8.731, 19.795], [1.316, 3.476, 22.954], [9.09, 3.102, 17.52], [7.858, 1.73, 23.325], [-0.155, 10.478, 21.568], [9.231, 8.727, 21.855], [3.679, 1.766, 19.642], [4.004, 10.289, 17.815], [-0.157, 3.479, 21.566], [5.011, 8.562, 18.27], [6.807, 1.496, 18.754], [8.599, 5.222, 19.66], [2.568, 10.484, 21.37], [3.586, 8.703, 19.777], [1.317, 10.477, 22.956], [1.317, 6.976, 22.95], [6.568, 6.977, 22.958], [2.605, 5.946, 14.56], [2.366, 3.538, 19.282], [3.983, 8.729, 21.852], [2.554, 10.576, 19.12], [2.611, 8.729, 23.322], [7.99, 10.511, 19.271], [7.958, 7.1, 19.224], [6.643, 9.016, 19.207], [6.564, 3.477, 22.954], [6.266, 3.962, 18.005], [4.805, 5.239, 17.812], [3.491, 7.426, 15.613], [0.168, 1.728, 23.382], [5.529, 8.439, 16.366], [2.611, 5.227, 23.32], [9.231, 1.727, 21.854], [-0.134, 1.611, 17.692], [5.42, 8.731, 23.382], [5.093, 3.476, 21.564], [3.284, 9.258, 14.928], [9.176, 1.69, 19.728], [6.759, 4.764, 13.689], [7.899, 3.319, 19.045], [2.57, 6.979, 21.366], [3.487, 7.048, 17.709], [5.095, 6.979, 21.568], [3.978, 1.727, 21.854], [0.17, 5.23, 23.38], [9.188, 10.405, 17.582], [7.819, 10.478, 21.371], [6.566, 10.478, 22.954], [9.229, 5.228, 21.855], [7.861, 8.727, 23.328], [1.879, 3.994, 15.489], [0.17, 8.725, 23.381], [2.225, 6.834, 19.351], [-0.048, 8.68, 17.299], [3.177, 3.886, 17.4], [1.239, 1.858, 19.123], [1.29, 10.414, 17.366], [6.133, 6.68, 18.407], [7.818, 6.978, 21.372], [-0.155, 6.977, 21.56], [5.419, 5.227, 23.379], [8.929, 7.332, 17.507], [1.218, 2.27, 16.316], [3.982, 5.227, 21.85], [5.417, 1.727, 23.381], [2.564, 3.473, 21.367], [2.61, 1.729, 23.33], [3.799, 5.195, 19.702], [7.815, 3.481, 21.37], [1.22, 5.159, 19.178], [5.097, 10.478, 21.562], [1.443, 7.045, 11.969], [10.355, 10.353, 14.612], [1.886, 10.887, 15.147], [7.318, 6.542, 15.741], [8.625, 1.019, 10.485], [7.914, 9.948, 13.339], [3.761, 3.482, 14.491], [4.946, 7.474, 14.015], [4.649, 5.416, 13.562], [4.922, 5.699, 15.902], [6.859, 0.553, 11.853], [5.333, 6.271, 9.273], [0.488, 6.795, 14.26], [1.066, 8.331, 18.891], [0.258, 5.043, 15.413], [1.283, 7.885, 15.999], [9.074, 8.034, 14.837], [4.991, 1.925, 17.289], [5.399, 9.575, 14.537]]}, "notes_on_the_results": {"known_limit": "Where our DFT code holds a lanthanide's 4f shell in the core, it uses pslibrary's PAW files with an added f projector. That projector was set by agreement with VASP, so a repeat in VASP isn't wholly independent. "}, "run_times": ["melt and quench of 2 cells with the learned potential PET-MAD, 64 runs (163 atoms): 3,008 to 5,317 s each on 4 vCPUs (AMD EPYC, Intel Xeon).", "r²SCAN relaxation in our DFT code, 128 runs (163 atoms): 132 to 800 s each on 16 vCPUs (AMD EPYC, Intel Xeon).", "HSE06 single point in our DFT code, 4 runs (163 atoms): 485 to 1,202 s each on 16 vCPUs (AMD EPYC, Intel Xeon)."]}